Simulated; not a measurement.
{"formula": "NH4BAsO4F", "space_group": "Cc", "property": "band gap", "method": {"name": "HSE06, without phonons or spin–orbit coupling, but for the values that name the coupling", "program": "dft"}, "structure": {"cell": {"a": 4.404, "b": 8.079, "c": 12.468, "beta": 90.15}, "sites": [["N", "4a", 0, 0.1487, 0], ["H", "4a", 0.0365, 0.1545, 0.0807], ["H", "4a", 0.1773, 0.0856, -0.0357], ["H", "4a", 0.302, 0.4137, 0.4836], ["H", "4a", 0.487, 0.2334, 0.468], ["B", "4a", 0.1101, 0.16, 0.6948], ["As", "4a", 0.103, 0.4826, 0.7777], ["O", "4a", 0.2764, 0.3104, 0.7271], ["O", "4a", 0.3341, 0.0264, 0.6831], ["O", "4a", 0.3821, 0.3714, 0.2774], ["O", "4a", 0.4837, 0.0305, 0.4025], ["F", "4a", 0.4752, 0.3223, 0.0936]], "relaxed_in": "r²SCAN+rVV10", "starting_structure": "a measured one from the Crystallography Open Database"}, "values": {"band_gap_eV": 6.86, "gap_type": "direct", "valence_top_at": "Γ", "conduction_bottom_at": "Γ", "least_direct_gap_eV": 6.86, "band_gap_with_spin_orbit_eV": 6.86}, "ground_state": {"method": "r²SCAN+rVV10", "program": "dft", "energy_above_hull_meV_per_atom": 19, "band_gap_eV": 5.49, "magnetic_order": "none"}, "notes_on_the_results": {"notes": ["Spin–orbit coupling doesn't change the gap in r²SCAN on this structure, and so is taken not to change HSE06's."], "on_the_method": {"known_error": "In our tests on 19 crystals other than halides to which it gave over 6 eV, HSE06 missed the measured gap, mostly an edge of absorption, by 0.65 eV on average, and was usually too narrow."}}, "run_times": {"this_property": ["HSE06 single point with band energies (24 atoms, 30 k-points, bands at 5 k-points): 32 s on 16 vCPUs (AMD EPYC).", "r²SCAN single point (24 atoms, 50 k-points): 15 s on 4 vCPUs (AMD EPYC).", "r²SCAN single point (24 atoms, 192 k-points): 11 s on 16 vCPUs (AMD EPYC).", "r²SCAN single point with band energies (24 atoms, 50 k-points, bands at 75 k-points): 13 s on 16 vCPUs (AMD EPYC).", "r²SCAN single point with band energies (24 atoms, 50 k-points, bands at 5 k-points): 15 s on 4 vCPUs (AMD EPYC).", "r²SCAN+SOC single point with band energies (24 atoms, 50 k-points, with a search for the band edges over many further k-points): 42 s on 16 vCPUs (AMD EPYC).", "Together these used 28 vCPU-minutes.", "Of these, the runs added for a study of the band edges with spin–orbit coupling (methods run: r²SCAN, r²SCAN+SOC) used 20 vCPU-minutes.", "A calculation may also rest on runs that weren't added for it."]}}